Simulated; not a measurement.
{"formula": "SrTiTeO6", "space_group": "P312", "property": "Bader charges", "method": {"name": "r²SCAN, with Bader's analysis of the density", "program": "our DFT code", "known_error": "In our tests on over 100 crystals, our DFT code's and VASP's mean charges of an element differed by 0.01 e in the median, and by about 0.3 e at most, in perchlorates, where our DFT code's match a calculation with all the electrons."}, "notes": ["A Bader charge is not an oxidation state: in a salt it's usually smaller, and in an alloy it also counts how the atoms share the space.", "Our own script averages the atoms' charges, and gives any maximum of the density on a bond between two like atoms of a non-metal or metalloid to those atoms.", "The values leave out spin–orbit coupling.", "The remaining notes are on the crystal's structure and ground state.", "In a wide-gap oxide of Ti, V, Nb, Ta, Mo or W, the gap in r²SCAN is typically 0 to 15% below the measured edge of absorption, by our tests."], "values": {"mean_charges_e": {"Sr": 1.72, "Ti": 2.35, "Te": 3.44, "O": -1.25}, "mean_basin_volumes_Å3": {"Sr": 17.7, "Ti": 6.9, "Te": 8.5, "O": 15.4}}, "structure": {"cell": {"a": 5.198, "c": 5.355}, "sites": [["Sr", "1a", 0, 0, 0], ["Ti", "1d", "1/3", "2/3", 0.5], ["Te", "1f", "2/3", "1/3", 0.5], ["O", "6l", 0.3852, 0.006, 0.7019]], "relaxed_in": "r²SCAN", "starting_structure": "a calculated one, made by putting other elements into a structure from the Materials Project or the Crystallography Open Database and relaxing it with the learned potential PET-OMat"}, "ground_state": {"method": "r²SCAN", "program": "our DFT code", "energy_above_hull_meV_per_atom": 0, "magnetic_order": "none"}, "run_times": {"this_property": ["Our DFT code, r²SCAN single point with Bader charges (9 atoms, 7×7×7 k-mesh): 16 s on 4 vCPUs (AMD EPYC)."]}}